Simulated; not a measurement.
{"formula": "Hg2TeS", "space_group": "R3m", "property": "electric field gradients and quadrupole couplings", "method": {"name": "r²SCAN+rVV10", "program": "dft", "known_error": "These runs use's own PAW data, which differ from the ground state's."}, "notes": ["The gradients are for atoms at rest. Vzz is the tensor's principal value of largest size. A coupling is the size of eQVzz/h, for the isotope's tabulated quadrupole moment Q (Stone, IAEA, INDC(NDS)-0833, 2021). A site's number counts its element's sites in the structure's order.", "Spin–orbit coupling is left out, which can move the gradients at and beside Hg and Te. In our tests it moved some heavy elements' by next to nothing, and Bi's in Bi₂Se₃ by over half."], "caution": "Some of these results are doubtful; see the notes after them.", "values": {"sites": {"Hg1": {"Vzz_1e21_V_per_m2": -5.65, "asymmetry": 0.0, "Vzz_axis": "along c (towards a neighbouring S)", "isotope": "201Hg", "quadrupole_coupling_size_MHz": 52.9, "highest_NQR_line_MHz": 26.5}, "Hg2": {"Vzz_1e21_V_per_m2": 1.05, "asymmetry": 0.0, "Vzz_axis": "along c (towards a neighbouring Te)", "isotope": "201Hg", "quadrupole_coupling_size_MHz": 9.79, "highest_NQR_line_MHz": 4.9}, "Te": {"Vzz_1e21_V_per_m2": 12.4, "asymmetry": 0.0}, "S": {"Vzz_1e21_V_per_m2": -1.74, "asymmetry": 0.0, "isotope": "33S", "quadrupole_coupling_size_MHz": 2.92, "highest_NQR_line_MHz": 1.46}}}, "structure": {"cell": {"a": 4.389, "c": 21.607}, "sites": [["Hg", "3a", 0, 0, 0], ["Hg", "3a", 0, 0, 0.4837], ["Te", "3a", 0, 0, 0.614], ["S", "3a", 0, 0, 0.1171]], "relaxed_in": "r²SCAN+rVV10", "starting_structure": "a calculated one from the Materials Project"}, "ground_state": {"method": "r²SCAN+rVV10", "program": "dft", "energy_above_hull_meV_per_atom": 65, "magnetic_order": "none"}, "notes_on_the_results": {"notes": ["At Te and S, a coarser mesh of k-points may change the gradient by up to a quarter, or by 0.04 × 10²¹ V/m² where it is small.", "We haven't compared a gradient at Hg1 and Hg2 with measurement, so the known error doesn't cover it.", "The remaining notes are on the crystal's structure and ground state.", "Another structure of this formula, one from Alexandria in space group I-42d, lies 30 meV per atom below the crystal.", "The ground state's bands, in r²SCAN+rVV10, touch or overlap only slightly, and that functional can close a real gap."]}, "run_times": {"this_property": ["r²SCAN+rVV10 single point with electric field gradients (4 atoms, 8,788 k-points): 94 s on 4 vCPUs (Intel Xeon).", "r²SCAN+rVV10 single point with electric field gradients on a coarser k-mesh as a check (4 atoms, 4,000 k-points): 2.1 min on 4 vCPUs (Intel Xeon).", "Together these used 15 vCPU-minutes."]}}